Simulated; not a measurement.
{"formula": "AlSnAsO6", "space_group": "P-31c", "property": "effective masses", "method": {"name": "r²SCAN without spin–orbit coupling or phonons, as the bare bands' conductivity masses, averaged over each edge's carriers at 300 K", "program": "The DFT code and BoltzTraP2 26.3.1", "known_error": "We have no test on bands as narrow as its holes', whose masses depend strongly on the functional, and whose real carriers often hop as small polarons, while in our tests the electrons' masses of 12 semiconductors were 8% off HSE06's."}, "notes": ["A carrier's mass is the harmonic mean over directions.", "The distance to the next band is the least at one k-point, among the states within 0.1 eV of the edge.", "Coordinates of k are in the reciprocal axes of the conventional cell.", "The remaining notes are on the crystal's structure and ground state.", "The gap in r²SCAN is typically 20 to 30% too narrow, by our tests."], "caution": "Some of these results are doubtful; see the notes after them.", "values": {"electron_mass_mₑ": 0.29, "electron_masses_by_direction_mₑ": {"in the ab plane": 0.3, "along c": 0.28}, "electron_density_of_states_mass_mₑ": 0.29, "effective_density_of_conduction_states_at_300_K_per_cm3": 3.9e+18, "conduction_bottom_at": "Γ", "distance_to_the_next_conduction_band_eV": 2.42, "hole_mass_mₑ": 3.5, "hole_masses_by_direction_mₑ": {"in the ab plane": 14, "along c": 1.4}, "hole_density_of_states_mass_mₑ": 14, "effective_density_of_valence_states_at_300_K_per_cm3": 1.3e+21, "valence_top_at": "M", "distance_to_the_next_valence_band_eV": 0.01}, "structure": {"cell": {"a": 4.817, "c": 8.808}, "sites": [["Al", "2c", "1/3", "2/3", 0.25], ["Sn", "2b", 0, 0, 0], ["As", "2d", "2/3", "1/3", 0.25], ["O", "12i", 0.0083, 0.3596, 0.6356]], "relaxed_in": "r²SCAN", "starting_structure": "a calculated one from the Alexandria database"}, "ground_state": {"method": "r²SCAN", "program": "dft", "energy_above_hull_meV_per_atom": 11, "magnetic_order": "none"}, "notes_on_the_results": {"notes": ["HSE06 puts the valence top near k = (0.2, 0, 0), so the holes' masses may differ from these."]}, "run_times": {"this_property": ["r²SCAN single point with band energies, 2 runs (18 atoms, 75 k-points): 10 s (bands at 23 k-points) and 13 s (bands at 50 k-points) on 4 vCPUs (AMD EPYC).", "r²SCAN single point with band energies, 4 runs (18 atoms, 75 k-points): from 8 s to 13 s (both of those: bands at 320 k-points) on 16 vCPUs (AMD EPYC), summing to 40 s.", "BoltzTraP2, band interpolation and Boltzmann transport (18 atoms, 6 bands, 586 irreducible k-points): 37 s on 4 vCPUs (AMD EPYC).", "Together these used 15 vCPU-minutes."]}}